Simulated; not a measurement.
{"step": "CCHC(O)CCHC* → CCHC(C)O* + CHC*", "face": "Mo(110)", "about": "Part of a network of reactions for the thermal atomic layer deposition of Mo on itself. The slab was cut from the crystal at rev-vdW-DF2's lattice (a = 3.149 Å), and is 6.7 Å thick, with its lowest 50% of atoms held. In rev-vdW-DF2's tests of this slab with Cl, CO and an adatom, a finer k-mesh than the energies' moved an energy of adsorption by up to 0.03 eV (1.5%), a wider cell (where the site was the same) by 0.02 eV (0.8%), and more held layers by 0.02 eV (0.9%), where the percentages are of those energies' mean size. ", "method": "Plane-wave PAW DFT in our DFT code. rev-vdW-DF2 made the structures and vibrations, from starts that learned potentials proposed, and r²SCAN+rVV10, optB88-vdW and RPBE are single points on those structures. optB88-vdW is close kin to rev-vdW-DF2, so their agreement shows little, and RPBE has no dispersion, so it binds large fragments too weakly. A star marks what is adsorbed. Each fragment is alone in its cell on a clean face, where a film that grows is crowded and rough. Energies are electronic, with no zero-point energy unless they say so. The slab is Mo64, with its lowest 32 atoms held, in a cell of 1.12 nm² by 22.5 Å, with a dipole correction. Its k-mesh is 2×2 shifted for structures and 3×3 for energies, which are extrapolated from a Gaussian smearing of 0.2 eV. Each energy had a search for lower electronic states. rev-vdW-DF2's also tested for a magnet, and the other methods have spin only where it found one. Wavenumbers are with the slab held still, so by the reduced mass the stretch of a bond to one of its atoms is too low, by up to about half where that atom is much the lighter. Reactants and products are each at their lowest found, and apart, from runs that aren't among those timed here. Atoms count as bonded within 1.22 times the sum of their covalent radii plus 0.1 Å, and hollows of different stacking aren't told apart.", "search": "The learned potential PET-MAD began 18 scans and 40 guesses with the bonds half made, and refined the lowest, which it also tried at 24 other places. Another learned potential climbed from 32 copies of the lowest tops. DFT tried 4 of the lowest paths, and a lower one may exist. Moves between sites and conformers are taken to be faster than the step. One calculator jumped between all these structures, which is the likely cause of any warning on its trajectory's energy.", "known_errors": ["Against 15 barriers of small molecules on Ru, Rh, Ir and NiAl, derived from measurements (three are those of functionals that match molecular beams, one of them RPBE), the mean absolute error was 0.41 eV (46% of the mean size) in rev-vdW-DF2, 0.50 (55%) in r²SCAN+rVV10, 0.35 (39%) in optB88-vdW and 0.16 (18%) in RPBE. On average rev-vdW-DF2 put the 7 from the gas 0.56 eV (77%) too low, the 5 splittings on the surface 0.29 eV (31%) too low and the 3 recombinations 0.28 eV (22%) too high. In rev-vdW-DF2, 29 differences between them of over 0.2 eV (0.87 on average) were 58% off, and 86% had the right sign. So rev-vdW-DF2 missed our pass mark (0.2 eV and 25%, with differences under 50% off and 85% right in sign). RPBE met it. Trends between faces are barely tested. No measured case had a halogen, a precursor or a large ligand, or was on Mo or a silicide.", "A random 162 steps were searched again on PET-MAD alone, about three times as hard and from another seed. In rev-vdW-DF2 its top was over 0.1 eV lower (about 14% of a typical barrier) in 24, and that much higher in 11. Only 10 of the lower ones were converged saddles that lead to the products, and those were at most 0.5 eV lower.", "As a test of the program alone, VASP made r²SCAN+rVV10 single points on the same structures for 1099 steps of smaller fragments without spin. Its barriers differed from our DFT code's by a mean 0.004 eV (0.6% of their mean size), and by at most 0.03."], "outcome": "The top is a saddle that was converged on DFT's forces, with a negative curvature along its mode. DFT relaxations from its two sides gave the structures before and after it. Those could stop at 0.05 eV/Å, so either may be a shelf and no true minimum.", "top_above_the_reactants_eV": {"rev-vdW-DF2": 0.64, "r²SCAN+rVV10": 0.63, "optB88-vdW": 0.7, "RPBE": 0.72, "range": "0.09 eV, 13% of their mean size (0.07 eV without RPBE)"}, "reaction_energy_eV": {"rev-vdW-DF2": -0.56, "r²SCAN+rVV10": -0.68, "optB88-vdW": -0.55, "RPBE": -0.57, "range": "0.13 eV, 22% of their mean size (0.13 eV without RPBE)", "signs": "agree"}, "rates": {"about": "By transition-state theory, at kT/h over the highest in free energy of the top and the two sides, with no tunnelling, diffusion or count of equivalent paths. Where two fragments meet, a constant is per site, and is to be multiplied by both coverages. The adsorbate's atoms vibrate harmonically on a rigid slab, with imaginary modes and those under 50 cm⁻¹ raised to that, which understates the entropy of what is loosely bound.", "°C": [200, 300, 400], "forward": {"rev-vdW-DF2_zero_point_change_to_the_top_eV": -0.07, "rev-vdW-DF2_prefactor_over_the_top_at_300_°C_per_s": "7.8e+12", "log10_rate_constant_per_s": {"rev-vdW-DF2": [6.7, 7.8, 8.6], "r²SCAN+rVV10": [6.8, 7.9, 8.7], "optB88-vdW": [6.1, 7.3, 8.2], "RPBE": [5.9, 7.2, 8.1], "range": [0.9, 0.7, 0.6], "range_without_RPBE": [0.7, 0.6, 0.5]}}, "backward": {"rev-vdW-DF2_zero_point_change_to_the_top_eV": -0.01, "rev-vdW-DF2_prefactor_over_the_top_at_300_°C_per_s": "6.9e+12", "log10_rate_constant_per_s": {"rev-vdW-DF2": [0.1, 2.4, 4.0], "r²SCAN+rVV10": [-1.0, 1.4, 3.1], "optB88-vdW": [-0.4, 2.0, 3.6], "RPBE": [-0.8, 1.6, 3.3], "range": [1.1, 1.0, 0.9], "range_without_RPBE": [1.1, 1.0, 0.9]}}}, "in_rev-vdW-DF2": {"apart": {"CCHC(O)CCHC*": "C to 3 Mo (×2); C to 1 Mo (×2); C to 2 Mo (×2); O to 1 Mo", "CHC*": "C to 3 Mo (×2)", "CCHC(C)O*": "C to 3 Mo (×2); C to 1 Mo; C to 2 Mo; O to 1 Mo"}, "along_the_path": {"before": {"eV_against_the_top_on_the_structures_mesh": -0.37, "parting_C2–C4_Å": 1.48, "bonded": "C to 3 Mo (×4); C to 1 Mo (×2); O to 1 Mo"}, "top": {"eV_against_the_top_on_the_structures_mesh": 0.0, "parting_C2–C4_Å": 1.94, "bonded": "C to 3 Mo (×4); C to 2 Mo; O to 1 Mo; C to 1 Mo"}, "after": {"eV_against_the_top_on_the_structures_mesh": -0.56, "parting_C2–C4_Å": 2.7, "bonded": "C to 3 Mo (×2); C to 4 Mo (×2); C to 2 Mo; O to 2 Mo; C to 1 Mo"}}, "at_the_top": {"bonds_to_the_slab_Å": {"C1–Mo(s)": [2.03, 2.15, 2.17], "C2–Mo(s)": [2.35, 2.35, 2.41], "C4–Mo(s)": [2.09, 2.09, 2.2], "C5–Mo(s)": [2.33, 2.65], "O6–Mo(s)": [2.12], "C7–Mo(s)": [2.29], "C9–Mo(s)": [2.05, 2.18, 2.3]}, "own_bonds_Å": {"C1–C2": 1.41, "C2–H3": 1.1, "C4–C5": 1.45, "C5–O6": 1.34, "C5–C7": 1.46, "C7–H8": 1.09, "C7–C9": 1.44}, "bader_charge_e": -3.2, "bader_charges_e": {"C1": -0.81, "C2": -0.34, "H3": 0.1, "C4": -0.72, "C5": 0.54, "O6": -1.05, "C7": -0.14, "H8": 0.06, "C9": -0.83}, "work_function_eV": {"clean": 4.84, "with_it": 4.79}, "d_band_centre_of_the_bonded_atoms_when_clean_eV": -0.21, "largest_move_of_a_slab_atom_Å": 0.23, "wavenumbers_cm-1": "247i 172 230 263 299 312 362 389 425 446 475 492 519 579 588 653 754 819 934 1034 1114 1163 1195 1232 1278 3015 3048", "structure_Å": "C1 0.00 0.00 1.35; C2 1.08 -0.81 1.74; H3 1.31 -1.04 2.79; C4 2.87 -0.22 1.27; C5 4.10 -0.41 2.01; O6 4.81 0.71 2.21; C7 4.61 -1.77 2.19; H8 5.40 -1.94 2.93; C9 3.99 -2.79 1.41; Mo(s) 1.54 0.93 0.13; Mo(s) -0.30 -1.69 0.05; Mo(s) -1.28 0.95 0.10; Mo(s) 2.37 -1.85 0.07; Mo(s) 4.32 1.01 0.17; Mo(s) 5.23 -1.70 -0.01; Mo(s) 3.37 -4.27 0.12"}}, "run_times": ["a search for a fragment's poses with the learned potential PET-MAD (73 atoms): 376 s on 16 vCPUs (AMD EPYC).", "a search for a step's saddles with the learned potential PET-MAD (73 atoms): 571 s on 16 vCPUs (AMD EPYC).", "rev-vdW-DF2 search for a saddle and its ends in our DFT code, with the learned potential PET-MAD choosing the steps, 2 runs (73 atoms): 356 to 719 s each on 16 vCPUs (AMD EPYC).", "rev-vdW-DF2 relaxation of a slab in our DFT code (64 atoms): 29 s on 16 vCPUs (AMD EPYC).", "rev-vdW-DF2 single point on a slab in our DFT code, with a search for lower electronic states, 3 runs (64 to 73 atoms): 19 to 374 s each on 16 vCPUs (AMD EPYC).", "r²SCAN+rVV10 single point on a slab in our DFT code, with a search for lower electronic states, 2 runs (64 to 73 atoms): 123 to 177 s each on 16 vCPUs (AMD EPYC).", "optB88-vdW single point on a slab in our DFT code, with a search for lower electronic states, 2 runs (64 to 73 atoms): 37 to 67 s each on 16 vCPUs (AMD EPYC).", "RPBE single point on a slab in our DFT code, with a search for lower electronic states, 2 runs (64 to 73 atoms): 32 to 65 s each on 16 vCPUs (AMD EPYC).", "searches for saddles and their ends with a learned potential, and not DFT (73 atoms): 15 s on one shared H100.", "rev-vdW-DF2 force constants of an adsorbate by finite differences in our DFT code, 2 runs (73 atoms): 538 to 604 s each on 16 vCPUs (AMD EPYC)."]}